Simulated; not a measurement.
{"formula": "Pd9Sb2Te", "space_group": "P4/mmm", "property": "Bader charges", "method": {"name": "r²SCAN, with Bader's analysis of the density", "program": "our DFT code", "known_error": "In our tests on over 100 crystals, our DFT code's and VASP's mean charges of an element differed by 0.01 e in the median, and by about 0.3 e at most, in perchlorates, where our DFT code's match a calculation with all the electrons."}, "notes": ["Sites are numbered by element in the order of the structure's list, and are given only where an element's atoms differ by 0.05 e or more.", "A Bader charge is not an oxidation state: in a salt it's usually smaller, and in an alloy it also counts how the atoms share the space.", "Our own script averages the atoms' charges, and gives any maximum of the density on a bond between two like atoms of a non-metal or metalloid to those atoms.", "Electrons between the atoms, as in an electride, count as an atom's unless the density has a maximum there.", "The values leave out spin–orbit coupling."], "values": {"mean_charges_e": {"Pd": -0.17, "Sb": 0.67, "Te": 0.16}, "charges_of_unlike_sites_e": {"Pd1": -0.1, "Pd2": -0.19, "Pd3": -0.2, "Pd4": -0.16}, "mean_basin_volumes_Å3": {"Pd": 16.0, "Sb": 17.0, "Te": 20.4}}, "structure": {"cell": {"a": 4.022, "c": 12.254}, "sites": [["Pd", "1a", 0, 0, 0], ["Pd", "2e", 0, 0.5, 0.5], ["Pd", "2g", 0, 0, 0.3392], ["Pd", "4i", 0, 0.5, 0.1759], ["Sb", "2h", 0.5, 0.5, 0.3313], ["Te", "1c", 0.5, 0.5, 0]], "relaxed_in": "r²SCAN", "starting_structure": "a calculated one from the Alexandria database"}, "ground_state": {"method": "r²SCAN", "program": "our DFT code", "energy_above_hull_meV_per_atom": 90, "magnetic_order": "none"}, "run_times": {"this_property": ["Our DFT code, r²SCAN single point with Bader charges (12 atoms, 432 k-points): 68 s on 4 vCPUs (Intel Xeon)."]}}